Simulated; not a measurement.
{"formula": "La4Al2O9", "space_group": "P2_1/c", "property": "point defect", "of": {"defect": "interstitial La"}, "method": {"name": "DD-RSH-CAM supercell at one k-point, with the atoms held where r²SCAN left them after a search in PBEsol, and corrected for its size", "program": "VASP 6.6.1, with our DFT code for the band gap and the permittivities, and pydefect 0.10.1 for the correction"}, "notes": ["Charges from +3 to −1 were calculated, in a supercell of 120 atoms whose images lie 11.5 Å apart. There, at one mean-value k-point, away from Γ, VASP relaxed 13 defect structures with PBEsol, and then, with r²SCAN, the best at each charge that the defect held. A relaxation stops, often at its first step in the second functional, once it is predicted to gain under 4 meV more in the first or 8 meV in the second, and that gain is counted. One that runs out of steps may have up to 50 meV left. The size correction (after Kumagai and Oba) uses a static permittivity of 13.2 to 17.8 by axis.", "Where La has a partly filled d or f shell, its levels are less sure, since its structures and spins come from semilocal functionals, and a hybrid too can misplace such a shell. Much of the conduction-band bottom lies on La, whose 4f levels r²SCAN misplaces, so the defect's levels are less sure than usual.", "Each charge's spin was chosen at a k-point that splits degenerate levels, and in PBEsol unless another came close there, so a higher one may be the true one. Only its likeliest places were calculated, so a lower one may have been missed. Only the nearest neighbours are listed, so longer bonds may be left out.", "In our tests on nine oxides of Zn, Cd or main-group metals, DD-RSH-CAM's gap was always wider than the measured one, by 0.7 eV on average. So this gap may be too wide, and levels may lie nearer one edge or both than is given.", "The remaining notes are on the crystal's structure and ground state.", "The gap in r²SCAN is typically 20 to 30% too narrow, by our tests."], "structure": {"cell": {"a": 7.946, "b": 11.087, "c": 11.449, "beta": 109.82}, "sites": [["La", "4e", 0.0246, 0.0943, 0.2922], ["La", "4e", 0.1667, 0.6256, 0.5737], ["La", "4e", 0.3369, 0.1262, 0.9173], ["La", "4e", 0.4721, 0.5811, 0.188], ["Al", "4e", 0.1503, 0.1937, 0.6229], ["Al", "4e", 0.2721, 0.6957, 0.8689], ["O", "4e", 0.0633, 0.7392, 0.8778], ["O", "4e", 0.0703, 0.0079, 0.8981], ["O", "4e", 0.1374, 0.2284, 0.4708], ["O", "4e", 0.2029, 0.0445, 0.6748], ["O", "4e", 0.2694, 0.7172, 0.2388], ["O", "4e", 0.281, 0.2156, 0.2471], ["O", "4e", 0.279, 0.5443, 0.8268], ["O", "4e", 0.4146, 0.7336, 0.0172], ["O", "4e", 0.4252, 0, 0.1064]], "relaxed_in": "r²SCAN", "starting_structure": "a calculated one from the Materials Project"}, "values": {"host_band_gap_eV": 7.2, "stable_charges": [3, 2, 1, 0, -1], "transition_levels": [{"charges": "+3/+2", "above_valence_band_eV": 5.32, "below_conduction_band_eV": 1.88}, {"charges": "+2/+1", "above_valence_band_eV": 5.82, "below_conduction_band_eV": 1.39}, {"charges": "+1/0", "above_valence_band_eV": 6.26, "below_conduction_band_eV": 0.95}, {"charges": "0/-1", "above_valence_band_eV": 6.58, "below_conduction_band_eV": 0.63}]}, "ground_state": {"method": "r²SCAN", "program": "our DFT code", "energy_above_hull_meV_per_atom": 12, "magnetic_order": "none"}, "notes_on_the_results": {"notes": ["VASP then ran DD-RSH-CAM on five of the defect's structures and on the perfect cell, with the atoms held. Those are the states that were stable in r²SCAN or might become so, with any other spin that lay lowest in PBEsol but that neither of the two could hold, and the hybrid hasn't tested any other charge. The valence-band top is the perfect cell's highest level, moved by r²SCAN's step from its k-point to the true top, and the gap of 7.2 eV is DD-RSH-CAM's by our DFT code. DD-RSH-CAM's share of exact exchange falls from 100% at short range to 28% at long range, which is the inverse of the crystal's electronic permittivity, and is half way between at 0.4 Å.", "As the Fermi level rises through the gap, the defect's charge goes from +3 to +2, then +1, then 0, then −1. (+3/+2) lies 5.32 eV above the valence-band top and 1.88 eV below the conduction-band bottom. (+2/+1) lies 5.82 eV above the valence-band top and 1.39 eV below the conduction-band bottom. (+1/0) lies 6.26 eV above the valence-band top and 0.95 eV below the conduction-band bottom. (0/−1) lies 6.58 eV above the valence-band top and 0.63 eV below the conduction-band bottom.", "Counting from the valence-band top, the study from r²SCAN's energies, in HSE06's gap of 5.7 eV, has (+3/+2) at 4.16 eV; (+2/+1) at 4.64 eV; (+1/0) at 5.08 eV; (0/−1) at 5.37 eV. That puts (+3/+2) 1.55 eV, (+2/+1) 1.08 eV, (+1/0) 0.63 eV and (0/−1) 0.35 eV below HSE06's conduction-band bottom.", "At a charge of +3, it has 6 O at 2.32 to 2.69 Å, and one La atom has moved 0.9 Å away from it. At a charge of +2, with one unpaired electron and 87% of the atoms' spin on two La, it has 6 O at 2.40 to 2.74 Å, and one La atom has moved 0.8 Å away from it. At a charge of +1, with two unpaired electrons and 86% of the atoms' spin on three La, it has 6 O at 2.42 to 2.76 Å, and one La atom has moved 0.8 Å away from it. At a charge of 0, with one unpaired electron and 71% of the atoms' spin on two La, it has 6 O at 2.44 to 2.78 Å, and one La atom has moved 0.8 Å away from it. At a charge of −1, with two unpaired electrons and 59% of the atoms' spin on two La, it has 6 O at 2.51 to 2.81 Å and 1 La at 3.03 Å, and one La atom has moved 0.8 Å away from it."], "on_the_method": {"known_error": "This sort of defect wasn't checked systematically, but donors' levels deeper than 0.1 eV were 0.4 eV from measured ones on average, and anion vacancies' 0.2 eV."}}, "run_times": {"this_property": ["Our DFT code, r²SCAN DFPT permittivity and Born charges with their ground state (60 atoms, 12 k-points, further k-points of its own for the field's response): 65 s on 16 vCPUs (AMD EPYC).", "Our DFT code, RPA@r²SCAN dielectric matrix at one q-point with its ground state (60 atoms, 1 k-point, 3,958 empty bands, 100 eV screening cutoff): 6.4 min on 16 vCPUs (AMD EPYC).", "Our DFT code, DD-RSH-CAM single point (60 atoms, 6 k-points): 4.4 min on 32 vCPUs (AMD EPYC).", "Our DFT code, DD-RSH-CAM's screened stand-in single point with band energies (60 atoms, 6 k-points, bands at 1 k-point): 7.7 min on 32 vCPUs (AMD EPYC).", "Our DFT code, r²SCAN single point (60 atoms, 12 k-points): 15 s on 16 vCPUs (AMD EPYC).", "Our DFT code, HSE06 single point with band energies (60 atoms, 6 k-points, bands at 1 k-point): 7.9 min on 32 vCPUs (AMD EPYC).", "Our DFT code, r²SCAN single point with band energies (60 atoms, 24 k-points, bands at 4 k-points): 22 s on 16 vCPUs (AMD EPYC).", "Our DFT code, r²SCAN DFPT Γ-point phonons, permittivity and Born charges with their ground state (60 atoms, 12 k-points, further k-points of its own for the field's response): 6.8 min on 16 vCPUs (AMD EPYC).", "pydefect, finite-size charge corrections, 21 runs: 2 to 3 s each on 4 vCPUs, summing to 47 s.", "Its runs, timed or not, include those on the perfect crystal, and the semilocal search for the defect's structures."]}}